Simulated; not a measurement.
{"formula": "Cu2HgSiTe4", "space_group": "I-42m", "property": "lattice thermal conductivity", "of": {"temperature_K": 300}, "method": {"name": "the phonons' Boltzmann equation with three-phonon, four-phonon and isotope scattering, and wave-like tunnelling between branches, on forces from r²SCAN+rVV10", "program": "The DFT code, phono3py 4.13 and FourPhonon 1.3, with our own scripts for the force constants", "known_error": "In our test of r²SCAN near 300 K on 44 crystals that are bonded in three dimensions, it lay typically 13% above single crystals' measured values and 50% above polycrystals', and one in ten was off by a factor of 2."}, "notes": ["The crystal is taken as perfectly ordered, and any mixing of its elements on one kind of site, as in a solid solution, would usually lower the conductivity, and greatly if their masses differ widely.", "The conductivity is a mean over directions, for the perfect lattice as it is at 0 K, whether or not that survives to this temperature.", "The strongest bonds set the cubic forces' share, which says little of a loosely held atom.", "The carriers' medians are weighted by the heat that each mode carries, and that of the free path needn't be the product of the other two. These medians follow whichever modes still carry the heat, so more scattering can raise them.", "Branches are counted from the lowest at each wavevector.", "The phonons' mesh has 1,210 wavevectors, and a listed mode's share of the heat is that of all its equivalent wavevectors together. The modes nearest Γ also stand for the longer waves that the mesh misses, so their shares, and those of the lowest frequencies, depend on the mesh. The four-phonon rates are sampled at random, so the lifetime and share of a mode that is scattered mostly that way can be far off.", "Tunnelling between branches is in the conductivity, and is left out of the shares of the heat and of the medians. Tunnelling isn't calculated again for any figure in grains, with one isotope or without four-phonon scattering.", "The grains' walls are taken to scatter every phonon.", "Wavevectors q are in the reciprocal axes of the conventional cell.", "The values leave out spin–orbit coupling.", "The remaining notes are on the crystal's structure and ground state.", "The ground state's two gaps alone don't show whether spin–orbit coupling has inverted the bands.", "r²SCAN+rVV10 puts Cu's and Ag's filled d levels too high, so such a compound's gap is typically 0.6 to 1.1 eV too narrow, and can close.", "With spin–orbit coupling a gap in r²SCAN+rVV10 is usually too narrow, unless the bands are inverted, so it needn't be nearer the real one than the gap without."], "caution": "Some of these results are doubtful; see the notes after them.", "structure": {"cell": {"a": 6.117, "c": 11.78}, "sites": [["Cu", "4d", 0, 0.5, 0.25], ["Hg", "2a", 0, 0, 0], ["Si", "2b", 0, 0, 0.5], ["Te", "8i", 0.2295, 0.2295, 0.3646]], "relaxed_in": "r²SCAN+rVV10", "starting_structure": "a calculated one from the Materials Project"}, "values": {"conductivity_W_per_m_K": 2.5, "conductivity_by_axis_W_per_m_K": {"a": 2.8, "b": 2.8, "c": 2.0}, "isotopically_pure_conductivity_W_per_m_K": 2.6, "conductivity_in_100_nm_grains_W_per_m_K": 1.4, "lattice_thermal_diffusivity_mm2_per_s": 1.8, "isochoric_heat_capacity_MJ_per_m3_K": 1.43, "heat_carriers": {"median_free_path_nm": 73, "median_speed_km_per_s": 1.7, "median_lifetime_ps": 36, "percent_of_heat_capacity_that_carries_half_the_heat": 0.38}, "frequency_below_which_heat_is_carried_cm-1": {"50%": 21, "90%": 78}, "percent_of_heat_by_frequency_cm-1": {"0 to 20": 48, "20 to 30": 13, "30 to 40": 6, "40 to 50": 10, "50 to 60": 7, "60 to 70": 3, "70 to 80": 3, "80 to 90": 3, "90 to 100": 3, "over 100": 5}, "percent_of_heat_by_branch": {"1": 29, "2": 20, "3": 15, "4": 8, "5": 9, "6": 2, "7 to 24": 16}, "modes_that_carry_the_most_heat": [{"branch": 1, "at": "q = (1/11, 0, 0)", "equivalent_wavevectors": 4, "frequency_cm-1": 11, "speed_km_per_s": 2.1, "lifetime_ps": 390, "percent_of_heat": 7.8}, {"branch": 3, "at": "q = (1/11, 0, 0)", "equivalent_wavevectors": 4, "frequency_cm-1": 17, "speed_km_per_s": 3.4, "lifetime_ps": 120, "percent_of_heat": 6.0}, {"branch": 1, "at": "q = (1/11, 0, 1/5)", "equivalent_wavevectors": 8, "frequency_cm-1": 11, "speed_km_per_s": 1.4, "lifetime_ps": 260, "percent_of_heat": 4.2}, {"branch": 3, "at": "q = (0, 0, 1/5)", "equivalent_wavevectors": 2, "frequency_cm-1": 19, "speed_km_per_s": 3.2, "lifetime_ps": 150, "percent_of_heat": 4.1}, {"branch": 2, "at": "q = (1/11, 0, 0)", "equivalent_wavevectors": 4, "frequency_cm-1": 11, "speed_km_per_s": 2.0, "lifetime_ps": 200, "percent_of_heat": 3.7}, {"branch": 2, "at": "q = (1/11, 0, 1/5)", "equivalent_wavevectors": 8, "frequency_cm-1": 16, "speed_km_per_s": 1.9, "lifetime_ps": 100, "percent_of_heat": 3.2}, {"branch": 1, "at": "q = (1/11, 1/11, 1/5)", "equivalent_wavevectors": 8, "frequency_cm-1": 15, "speed_km_per_s": 1.5, "lifetime_ps": 150, "percent_of_heat": 2.4}, {"branch": 2, "at": "q = (1/11, 1/11, 0)", "equivalent_wavevectors": 4, "frequency_cm-1": 15, "speed_km_per_s": 2.0, "lifetime_ps": 140, "percent_of_heat": 2.3}], "heat_capacity_weighted_anharmonic_linewidth_percent_of_frequency": 2.2, "cubic_forces_at_classical_thermal_displacements_percent_of_harmonic": 22, "four_phonon_percent_of_heat_carrying_phonons_scattering": 22, "tunnelling_percent_of_conductivity": 3}, "ground_state": {"method": "r²SCAN+rVV10", "program": "dft", "energy_above_hull_meV_per_atom": 0, "magnetic_order": "none"}, "notes_on_the_results": {"notes": ["The force constants were fitted to the forces in 140 randomly displaced supercells, without the long-range forces of Born charges, which couldn't be calculated.", "The conductivity would be 30% higher without four-phonon scattering, and 1% lower in the relaxation-time approximation.", "Our own correction for the longest sound waves, which phono3py's mesh samples poorly, gives 16% of the conductivity.", "A separate calculation of its harmonic spectrum, by frozen waves, found no imaginary mode at its own wavevectors."]}, "run_times": {"this_property": ["Drawing of randomly displaced supercells: 1 s on 4 vCPUs (Intel Xeon).", "r²SCAN+rVV10 single point, 128 runs: from 17 s (24 atoms, 12 k-points) to 2.0 min (40 atoms, 6 k-points) on 16 vCPUs, summing to 80 min.", "r²SCAN+rVV10 single point, 16 runs (24 atoms, 9 k-points): 57 s to 2.2 min each on 4 vCPUs, summing to 28 min.", "r²SCAN DFPT permittivity and Born charges with their ground state (8 atoms, 200 k-points, 800-point k-mesh for the field's response in a reduced basis): 5.8 min on 16 vCPUs (Intel Xeon).", "r²SCAN DFPT permittivity and Born charges with their ground state (8 atoms, 800 k-points, 1,920-point k-mesh for the field's response in a reduced basis): 26 min on 32 vCPUs (AMD EPYC).", "phono3py and FourPhonon, phonon Boltzmann transport with three-phonon scattering and randomly sampled four-phonon processes, after a fit of force constants to given forces (8 atoms, 1,210 three-phonon q-points): 2.9 min on 16 vCPUs (Intel Xeon).", "Together these used 39 vCPU-hours."]}}